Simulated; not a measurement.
{"material": "AlN with La on 8.33% of the cation sites, as a (0001) film at +3% biaxial strain", "series": ["AlN with 4 X on cation sites, in a cell of 48 formula units, as a film at +3% strain: the element X changes", "AlN with 4 La on cation sites, in a cell of 48 formula units, as a film: the strain changes", "Wurtzites with 4 La on cation sites, in a cell of 48 formula units, as a film at +3% strain: the host changes", "AlN with n La on cation sites, in a cell of 48 formula units, as a film at +3% strain: the number n changes"], "method": "Plane-wave PAW DFT in our DFT code, with static nuclei, in a neutral periodic cell of 48 formula units, Al44La4N48. Structures were searched with the learned potential PET-MAD, which also proposed the steps, and relaxed on r²SCAN+rVV10's forces at the k-point (¼, ¼, ¼). Values in r²SCAN, PBEsol and LDA are each relaxed again in that functional, on its own lattice, and HSE06's are single points on the r²SCAN+rVV10 structures. Energies, gaps and charges are taken on four k-points that include Γ, after a search for lower electronic states, which also tries spin in the main method, and in the others if the gap is narrow. A gap is between the last filled and the first empty level there, a defect's included. The smooth cutoff is centred at 570 eV, or 510 eV in HSE06. The film is a bulk cell with no surfaces, whose plane is held at this strain from the same composition's stress-free wurtzite phase (positive is tensile). Its height is free. The cations are in one fixed quasi-random arrangement. VASP 6.6.1 repeated the r²SCAN+rVV10 points at (¼, ¼, ¼) and 600 eV. Coordinations are Hoppe's effective ones, with their weighted bond lengths. The dopants' and vacancies' sites aren't searched again in the reversed state, so it can differ in energy. Uniform reversal is a climbing elastic band on which the columns of atoms along c are held in step. The atoms are otherwise free. A barrier is its top over the starting state. That top wasn't tested for a second unstable direction, so a lower way may lie beside it. The polarisation is half the charge that a reversal moves along c, by Berry phases. Those phases, and the images' and the reversed state's energies, are at (¼, ¼, ¼). The steepest slope is the field along c at which the band's own path would run downhill throughout. Nothing is relaxed in a field, so it only estimates the intrinsic coercive field. Real films switch by nuclei and moving walls, at lower fields. The free path holds no atoms, and its barrier depends on the cell's size. It was searched with PET-MAD, on which its way between the saddles rests. The other methods have only the saddle that is highest in the main one.", "known_errors": ["The checks against measurements give mean differences, for r²SCAN+rVV10 unless another method is named. Our marks were set beforehand. A value's is in brackets, and changes between compositions or stresses have to be within 50% of their size, with 80% going the right way.", "The polarisation, against the remanent one of AlScN, AlBN, AlYN, AlGdN, GaScN and ZnMgO films: 7% off on 15 values (mark 10%); the changes are 37% off; 6 of 6 go the right way. This met our marks.", "The steepest slope of a uniform reversal's energy against its polarisation, in stress-free cells, against alloy films' coercive fields: 4.0 times as large on 9 values (mark 50%). This missed our marks. In clamped AlScN it's 6 times. Films switch by nuclei and moving walls.", "That slope's relative changes, against those of coercive fields: the changes are 39% off; 12 of 14 go the right way. This met our marks.", "Barriers have no measured values. Other dopants weren't checked, nor the effects of vacancies.", "VASP's r²SCAN+rVV10 differs by 1% on 6 barriers (of 228 meV per formula unit on average).", "In undoped crystals, on 24 barriers (of 409 meV per formula unit on average), the differences from the RPA are 3% for r²SCAN+rVV10, 4% for r²SCAN, 8% for PBEsol, 4% for LDA and 2% for HSE06.", "The free path is searched twice, the second time harder, and the lower sound one is kept. ", "Our DFT code warns that the Berry phases' mesh is coarse, but 2×2×4 k-points changed 7 polarisations by 0.2% at most.", "Another quasi-random arrangement of the dopants changed 12 uniform barriers by 4% on average, and 19 meV per formula unit at most."], "starting_state": {"r²SCAN+rVV10": {"a_A": 3.275, "c_A": 4.971, "c_over_a": 1.518, "mean_u": 0.3919, "least_and_most_buckling_of_a_column_A": [0.29, 0.62], "volume_per_cation_site_A3": 23.09, "by_element": {"Al": {"coordination": 3.9, "bond_A": 1.929, "bader_charge_e": 2.49}, "La": {"coordination": 4.3, "bond_A": 2.355, "bader_charge_e": 1.83}, "N": {"coordination": 3.7, "bond_A": 1.935, "bader_charge_e": -2.43}}, "mean_stress_in_the_plane_GPa": 10.7}, "gap_eV": {"r²SCAN+rVV10": 3.3, "HSE06": 4.1}}, "uniform_reversal": {"by the layered hexagonal structure": {"motion": "Each buckled layer flattens, and buckles the other way.", "barrier_meV_per_formula_unit": {"r²SCAN+rVV10": 265.0, "r²SCAN": 270.2, "PBEsol": 225.9, "LDA": 230.4, "HSE06": 260.8, "r²SCAN+rVV10 in VASP": 261.0}, "polarisation_uC_per_cm2": {"r²SCAN+rVV10": 113.3, "r²SCAN": 113.3, "PBEsol": 111.2, "LDA": 112.8}, "steepest_slope_as_a_field_there_and_back_MV_per_cm": {"r²SCAN+rVV10": [24.5, 23.9], "r²SCAN": [24.8, 24.2], "PBEsol": [21.6, 21.0], "LDA": [22.4, 21.7]}, "reversed_state's_energy_meV_per_formula_unit": {"r²SCAN+rVV10": 1.0, "r²SCAN": 1.0, "PBEsol": 0.8, "LDA": 0.9}, "r²SCAN+rVV10": {"anions'_mean_travel_against_the_cations_A": 1.073, "effective_charge_of_an_anion_over_that_travel_e": -3.04, "images": {"charge_switched_uC_per_cm2": [0.0, 7.5, 18.3, 34.2, 56.5, 83.6, 112.8, 142.2, 169.4, 192.0, 208.3, 219.2, 226.5], "energy_meV_per_formula_unit": [0.0, 13.3, 49.4, 105.1, 176.0, 239.6, 265.1, 239.4, 176.0, 105.5, 50.0, 14.2, 1.0], "largest_force_left_eV_per_A": 0.05}}, "top": {"r²SCAN+rVV10": {"a_A": 3.275, "c_A": 4.491, "c_over_a": 1.371, "mean_u": 0.4993, "least_and_most_buckling_of_a_column_A": [-0.01, 0.02], "volume_per_cation_site_A3": 20.86, "by_element": {"Al": {"coordination": 3.8, "bond_A": 1.892, "bader_charge_e": 2.51}, "La": {"coordination": 4.6, "bond_A": 2.3, "bader_charge_e": 1.77}, "N": {"coordination": 3.6, "bond_A": 1.892, "bader_charge_e": -2.45}}, "mean_stress_in_the_plane_GPa": -10.8}, "gap_eV": {"r²SCAN+rVV10": 2.81, "HSE06": 3.53}}}}, "lowest_free_path_found": {"search": "PET-MAD relaxed 10 paths, towards 1 reversed state. The one that was kept, by its r²SCAN+rVV10 top, began as the route by the layered hexagonal structure, taken by single columns. It has 22 high summits in PET-MAD, of which r²SCAN+rVV10 refined 1.", "barrier_meV_per_formula_unit": {"r²SCAN+rVV10": 55.5, "r²SCAN": 51.5, "PBEsol": 55.5, "LDA": 57.9, "HSE06": 51.8, "r²SCAN+rVV10 in VASP": 55.5}, "r²SCAN+rVV10": {"barrier_eV_per_cell": 2.66, "barrier_over_the_lowest_uniform_one": 0.21, "columns_at_the_top": {"under a fifth of the way": 11, "on their way": 1, "over four fifths of the way": 12}}, "top": {"r²SCAN+rVV10": {"a_A": 3.275, "c_A": 5.064, "c_over_a": 1.546, "mean_u": 0.5028, "least_and_most_buckling_of_a_column_A": [-0.65, 0.67], "volume_per_cation_site_A3": 23.52, "by_element": {"Al": {"coordination": 3.9, "bond_A": 1.925, "bader_charge_e": 2.49}, "La": {"coordination": 4.3, "bond_A": 2.372, "bader_charge_e": 1.85}, "N": {"coordination": 3.7, "bond_A": 1.928, "bader_charge_e": -2.43}}, "mean_stress_in_the_plane_GPa": 10.3}, "gap_eV": {"r²SCAN+rVV10": 3.22, "HSE06": 3.99}}}, "changes": {"from": "AlN with La on 8.33% of the cation sites, as a (0001) film at 0% biaxial strain", "the barrier to uniform reversal by the layered hexagonal structure, in meV per formula unit": {"r²SCAN+rVV10": -181.0, "r²SCAN": -174.1, "PBEsol": -182.6, "LDA": -190.9, "HSE06": -178.9, "methods_agree_on_the_sign": "yes"}, "the barrier on the lowest free path found, in meV per formula unit": {"r²SCAN+rVV10": -3.1, "r²SCAN": -1.6, "PBEsol": -4.5, "LDA": -5.0, "HSE06": -2.0, "methods_agree_on_the_sign": "too close to tell"}, "the polarisation that reverses by the layered hexagonal structure, in μC/cm²": {"r²SCAN+rVV10": -13.9, "r²SCAN": -13.7, "PBEsol": -14.9, "LDA": -15.4, "methods_agree_on_the_sign": "yes"}}, "r²SCAN+rVV10_structure_at_the_top_by_the_layered_hexagonal_structure": {"cell_A": [[9.825, 0.0, 0.0], [0.0, 11.344, 0.0], [0.0, 0.0, 8.983]], "fractional_positions": {"Al": "0.9971 0.0037 0.9731; 0.1621 0.2514 0.9742; 0.0033 0.1676 0.2184; 0.1596 0.4176 0.2041; 0.9918 0.0026 0.4741; 0.1602 0.2539 0.4720; 0.0008 0.1681 0.7274; 0.1538 0.4175 0.7428; 0.9947 0.5007 0.9719; 0.1582 0.7514 0.9726; 0.0036 0.6659 0.2188; 0.1582 0.9147 0.2062; 0.9906 0.4993 0.4755; 0.1555 0.7524 0.4765; 0.0009 0.6630 0.7301; 0.1570 0.9170 0.7411; 0.3287 0.9994 0.9738; 0.5053 0.2416 0.9896; 0.3278 0.1711 0.2006; 0.5082 0.4079 0.2096; 0.5118 0.2426 0.4480; 0.3289 0.1630 0.7465; 0.3272 0.5040 0.9791; 0.4987 0.7537 0.9552; 0.3251 0.6762 0.2022; 0.4985 0.9240 0.2026; 0.5025 0.7549 0.4989; 0.3218 0.6785 0.7461; 0.5049 0.9214 0.7437; 0.6733 0.9985 0.9719; 0.8355 0.2467 0.9743; 0.6750 0.1602 0.2155; 0.8401 0.4079 0.2130; 0.6781 0.9975 0.4743; 0.8358 0.2475 0.4698; 0.6740 0.1565 0.7274; 0.8390 0.4113 0.7316; 0.6734 0.4957 0.9700; 0.8378 0.7527 0.9581; 0.8411 0.9216 0.2190; 0.6831 0.4947 0.4722; 0.8410 0.7536 0.4932; 0.6726 0.6674 0.7284; 0.8386 0.9186 0.7290", "La": "0.3319 0.0012 0.4729; 0.4929 0.4050 0.7157; 0.3331 0.5034 0.4733; 0.6644 0.6738 0.2266", "N": "0.0005 0.0068 0.2151; 0.1641 0.2525 0.2107; 0.0023 0.1647 0.4762; 0.1377 0.4093 0.4689; 0.9994 0.0047 0.7317; 0.1671 0.2524 0.7347; 0.9994 0.1675 0.9692; 0.1597 0.4166 0.9793; 0.9959 0.5023 0.2148; 0.1613 0.7497 0.2116; 0.9996 0.6609 0.4817; 0.1339 0.9072 0.4702; 0.9951 0.4989 0.7320; 0.1570 0.7558 0.7369; 0.9964 0.6646 0.9669; 0.1596 0.9172 0.9776; 0.3281 0.0044 0.1992; 0.5025 0.2381 0.2093; 0.3340 0.2043 0.4711; 0.5370 0.4014 0.4408; 0.3260 0.9960 0.7476; 0.5033 0.2113 0.7254; 0.3306 0.1696 0.9746; 0.4987 0.4115 0.9862; 0.3321 0.5048 0.1988; 0.4696 0.7696 0.2177; 0.3296 0.7020 0.4801; 0.5313 0.9086 0.4790; 0.2990 0.5177 0.7483; 0.4979 0.7520 0.7352; 0.3302 0.6745 0.9698; 0.5025 0.9211 0.9662; 0.6705 0.9947 0.2117; 0.8389 0.2449 0.2233; 0.6737 0.1591 0.4625; 0.8376 0.4110 0.4734; 0.6744 0.9957 0.7344; 0.8323 0.2466 0.7204; 0.6735 0.1638 0.9797; 0.8381 0.4090 0.9705; 0.6759 0.4769 0.2024; 0.8634 0.7656 0.2275; 0.6678 0.6618 0.5004; 0.8360 0.9174 0.4789; 0.6892 0.5052 0.7372; 0.8393 0.7537 0.7226; 0.6688 0.6699 0.9545; 0.8372 0.9158 0.9691"}}, "run_times": ["one route's r²SCAN+rVV10 relaxations and elastic bands in our DFT code, with starts and steps from PET-MAD (96 atoms): 808 s on 8 vCPUs (Intel Xeon).", "a search for paths with PET-MAD, and its r²SCAN+rVV10 saddles in our DFT code, 2 runs (96 atoms): 2,395 to 4,274 s each on 16 vCPUs (Intel Xeon).", "r²SCAN+rVV10 single points in our DFT code, with a search for lower electronic states and Bader charges (96 atoms): 299 s on 8 vCPUs (AMD EPYC 9755).", "the phases, bands and saddle relaxed again in r²SCAN, in our DFT code, with steps from PET-MAD (96 atoms): 961 s on 8 vCPUs (Intel Xeon).", "r²SCAN single points in our DFT code, with a search for lower electronic states (96 atoms): 109 s on 8 vCPUs (Intel Xeon).", "the phases, bands and saddle relaxed again in PBEsol, in our DFT code, with steps from PET-MAD (96 atoms): 464 s on 8 vCPUs (Intel Xeon).", "PBEsol single points in our DFT code, with a search for lower electronic states (96 atoms): 59 s on 8 vCPUs (Intel Xeon).", "the phases, bands and saddle relaxed again in LDA, in our DFT code, with steps from PET-MAD (96 atoms): 679 s on 8 vCPUs (Intel Xeon).", "LDA single points in our DFT code, with a search for lower electronic states (96 atoms): 98 s on 8 vCPUs (Intel Xeon).", "HSE06 single points in our DFT code, with a search for lower electronic states (96 atoms): 1,771 s on 16 vCPUs (Intel Xeon).", "r²SCAN+rVV10 single points in our DFT code, with a search for lower electronic states and Berry phases (96 atoms): 371 s on 8 vCPUs (Intel Xeon).", "r²SCAN single points in our DFT code, with a search for lower electronic states and Berry phases (96 atoms): 208 s on 8 vCPUs (Intel Xeon).", "PBEsol single points in our DFT code, with a search for lower electronic states and Berry phases (96 atoms): 304 s on 8 vCPUs (Intel Xeon).", "LDA single points in our DFT code, with a search for lower electronic states and Berry phases (96 atoms): 107 s on 8 vCPUs (Intel Xeon)."]}